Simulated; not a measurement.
{"formula": "Hf3B2Bi", "space_group": "P6_3/mmc", "property": "orbital make-up of the electronic states", "method": {"name": "r²SCAN, with Löwdin's projections of the states", "program": "our DFT code", "known_error": "In our tests on 61 crystals, our DFT code and VASP agreed within 0.05 eV on a centre and 1 point on a share nine times in ten, but another choice of orbitals often changes a share by 10 to 60% of itself, and typically moves a centre by 0.1 eV, or by 0.3 for an early metal's d and 0.7 for a metal's p."}, "notes": ["Our DFT code projects the states on free atoms' orbitals, made orthogonal by Löwdin's method, and our own script averages over energy, so counts and shares are approximate.", "A shell's centre is the mean energy of the middle 80% of its filled states, over all its element's atoms, and its marks are the means around their 10% and 90% points. Its count includes its share of the bonds, so a formally empty shell has one too.", "Energies are from the Fermi level, and states are counted down to −17 eV. A shell may have gaps between its marks, so its centre is a mean and needn't be a level. Weight in a distant band can pull a mark far out, and the centre too.", "Densities of states are of both spins, and are converged to about 5%, except beside narrow peaks and in dips. Those at the Fermi level are averaged over about 0.1 eV, so beside a steep edge they take in its tail.", "The rest of the states lies in shells that aren't named, such as most elements' outer s, or in no orbital, as between the atoms. Most metals' empty p shells aren't projected on, so their neighbours' counts and shares take in part of that weight.", "These states are calculated without spin–orbit coupling, which would split Bi 6p and Hf 5d."], "structure": {"cell": {"a": 3.486, "c": 20.026}, "sites": [["Hf", "2a", 0, 0, 0], ["Hf", "4f", "1/3", "2/3", 0.1297], ["B", "4f", "1/3", "2/3", 0.5722], ["Bi", "2b", 0, 0, 0.25]], "relaxed_in": "r²SCAN", "starting_structure": "a calculated one from the Open Quantum Materials Database"}, "values": {"filled_shells": {"Hf 5d": {"electrons_per_atom": 2.9, "centre_eV": -2.09, "lower_mark_eV": -6.1, "upper_mark_eV": -0.5}, "B 2p": {"electrons_per_atom": 2.6, "centre_eV": -1.61, "lower_mark_eV": -3.9, "upper_mark_eV": -0.5}, "Bi 6s": {"electrons_per_atom": 1.7, "centre_eV": -11.36, "lower_mark_eV": -12.9, "upper_mark_eV": -7.3}, "Bi 6p": {"electrons_per_atom": 3.4, "centre_eV": -3.1, "lower_mark_eV": -5.9, "upper_mark_eV": -0.8}}, "states_at_the_fermi_level_per_eV_per_atom": 0.26, "mean_states_per_eV_per_atom_in_ranges_from_the_fermi_level": {"−1.5 to 0 eV": 0.92, "−0.3 to 0 eV": 0.47, "0 to 0.3 eV": 0.18, "0 to 1.5 eV": 0.3}, "shares_at_the_fermi_level_percent": {"Hf 5d": 53, "B 2p": 25, "Bi 6p": 18, "Bi 6s": 1, "the rest": 3}, "states_at_the_fermi_level_per_eV_per_atom_of_its_element": {"Hf 5d": 0.28, "B 2p": 0.19, "Bi 6s": 0.012, "Bi 6p": 0.29}}, "ground_state": {"method": "r²SCAN", "program": "our DFT code", "energy_above_hull_meV_per_atom": 73, "magnetic_order": "none"}, "notes_on_the_results": {"notes": ["Within 1.5 eV of the Fermi level the density of states, per eV and atom and averaged over about 0.1 eV, is highest (1.66) at −1.05 eV. It stays above half of that from −1.53 to −0.58 eV, which reaches beyond those 1.5 eV. Within 1.5 eV of the Fermi level it is lowest (0.13) at +0.30 eV."]}, "run_times": {"this_property": ["Our DFT code, r²SCAN single point with density of states (12 atoms, 432 k-points, 1,936-point k-mesh for the density of states): 47 s on 16 vCPUs (Intel Xeon)."]}}